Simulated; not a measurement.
{"formula": "CdCr2Se4", "space_group": "Fd-3m", "property": "the electronic and static permittivities, Born charges and optical vibrations at Γ", "method": {"name": "the dielectric response, starting from the crystal as relaxed in HSE06+D3", "program": "our DFT code", "run_in": "HSE06+D3", "as_run": ["Our DFT code calculated the response to a field and the vibrations at Γ by perturbation theory in HSE06+D3, for the relaxed crystal, in its magnetic order. The force constants come from a coarser k-mesh than usual, on which soft polar vibrations come out too soft."], "by_quantity": ["birefringence: HSE06+D3, of the electrons alone, at long wavelengths; in size", "refractive index: HSE06+D3, of the electrons alone, at long wavelengths"], "in_general": "Perturbation theory gives the electronic permittivity and, except in most magnets, the Born charges. Where it can't take the ground state's functional, another stands in. Harmonic vibrations give the ions' part. Against measurements, r²SCAN's electronic permittivity was typically 5% off (HSE06's 2%), at worst 31% high or 66% low, and the top frequency 3%. Across 120 crystals, r²SCAN's static permittivity was typically 4% off below 20, and 21% above. Our DFT code gives the electrons' response and force constants. A repeat uses VASP. Our own scripts take slopes where runs give only forces or Berry phases, impose symmetry and sum rules, find the modes, and apply Gonze and Lee's formulas."}, "notes": ["Our DFT code calculated the response to a field and the vibrations at Γ by perturbation theory in HSE06+D3, for the relaxed crystal, in its magnetic order. The force constants come from a coarser k-mesh than usual, on which soft polar vibrations come out too soft."], "caution": "Some of these results are doubtful; see the notes after them.", "structure": {"origin_choice": 2, "cell": {"a": 10.636}, "sites": [["Cd", "8a", 0.125, 0.125, 0.125], ["Cr", "16d", 0.5, 0.5, 0.5], ["Se", "32e", 0.2643, 0.2643, 0.2643]], "relaxed_in": "HSE06+D3", "starting_structure": "a measured one from the Crystallography Open Database"}, "values": {"electronic_permittivity": 8.72, "static_permittivity": 10.8, "refractive_index": 2.953, "birefringence": 0, "lowest_optical_vibration_at_Γ_in_cm⁻¹": 81, "highest_vibration_at_Γ_without_the_longitudinal_shift_in_cm⁻¹": 318, "highest_vibration_at_Γ_with_the_longitudinal_shift_in_cm⁻¹": 318}, "notes_on_the_results": {"notes": ["Electronic permittivity ε∞, with the ions held: 8.72. Well below the gap and above the vibrations, the mean gives a refractive index of 2.953.", "Born charges in e, as means over directions: Cd +2.22, Cr +1.94 (principal values +1.17, +1.17 and +3.48), Se −1.52.", "Static permittivity, with the ions free and the cell held: 10.8. Of the 2.07 that the ions add to the mean, 1.18 comes from the vibration at 285 cm⁻¹ (kinetic energy 77% Cr and 23% Se), 0.59 from that at 81 cm⁻¹ (46% Cd, 42% Se and 12% Cr) and 0.23 from that at 202 cm⁻¹ (50% Se, 32% Cd and 17% Cr). The polar vibrations' mean frequency, weighted by what each adds and taken over inverse squares, is 137 cm⁻¹.", "Optical vibrations at Γ, without the longitudinal shift, in cm⁻¹: 81* (×3), 88 (×3), 90 (×3), 146 (×2), 149 (×3), 161 (×2), 177 (×3), 202* (×3), 225, 233 (×3), 248, 256 (×2), 264 (×3), 285* (×3), 309* (×3), 318. Those marked * are infrared-active. The lowest one's kinetic energy is 46% Cd, 42% Se and 12% Cr, and the highest one's 89% Cr and 11% Se. With the field that a long polar wave brings, the polar vibrations reach 313 cm⁻¹ at most, so the highest frequency is still the 318 of one that isn't polar."], "on_the_method": {"caveats": ["D3's coefficients change steeply with this crystal's size, which may have given it a false cell, energy, modulus or magnetic order."]}}, "run_times": {"this_calculation": ["Our DFT code, HSE06+D3 DFPT Γ-point phonons with their ground state (14 atoms, 16 k-points, spin-polarised): 4.7 min on 32 vCPUs (AMD EPYC).", "Our DFT code, HSE06 single point (14 atoms, 3×3×3 k-mesh, spin-polarised): 60 s on 16 vCPUs (AMD EPYC).", "Our DFT code, HSE06 DFPT permittivity and Born charges with their ground state (14 atoms, 3×3×3 k-mesh, 6×6×6 k-mesh for the field's response in a reduced basis, 2×2×2 k-mesh for the exact exchange in that response, spin-polarised): 24 min on 32 vCPUs (Intel Xeon).", "Together these used 15 vCPU-hours."]}}